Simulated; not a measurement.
{"material": "amorphous Co₆₉B₂₄Zr₇", "nominal_atomic_percent": {"B": 24.0, "Co": 69.0, "Zr": 7.0}, "how_its_cells_were_made": "The learned potential PET-OMat-S 1.0 cooled 4 melts of about 100 atoms (starting temperature 2400 to 2600 K) at 66 to 70 K/ps, with its pressure corrected to DFT's, to 45% of their starting temperature, and then to 300 K in a few ps. VASP, in r²SCAN at one k-point, with collinear spin from a ferromagnetic start, then relaxed each glass's atoms and volume at 0 K. So fast a quench leaves more disorder than a real glass has, and the composition may really crystallise or unmix.", "cell": "Number 3 of 4. One cell's values scatter about the glass's.", "atoms_in_the_cell": {"B": 24, "Co": 68, "Zr": 7}, "structure": {"method": "A learned potential's quench, relaxed in r²SCAN by VASP.", "cubic_cell_side_angstrom": 10.044, "positions_angstrom": {"B": [[9.93, 4.8, 3.82], [0.78, 0.48, 8.04], [6.89, 6.7, 0.75], [7.01, 5.67, 7.78], [9.68, 5.28, 5.67], [2.44, 1.8, 4.23], [4.67, 7.25, 3.96], [4.25, 9.36, 1.57], [2.46, 6.29, 6.42], [2.93, 6.44, 1.27], [2.23, 3.2, 7.07], [4.88, 4.34, 6.08], [4.94, 2.83, 1.28], [6.66, 0.54, 0.34], [9.53, 7.38, 2.38], [0.46, 4.37, 8.97], [6.47, 5.19, 5.98], [4.9, 8.48, 8.77], [9.02, 7.75, 8.56], [1.67, 9.35, 2.72], [7.87, 0.95, 6.65], [9.27, 1.13, 3.27], [6.11, 1.03, 3.96], [7.9, 3.7, 1.24]], "Co": [[6.25, 0.28, 5.88], [1.23, 7.74, 1.21], [5.87, 4.11, 7.73], [0.56, 1.18, 0.03], [9.0, 7.18, 0.46], [4.25, 1.14, 5.03], [8.02, 1.78, 4.68], [1.07, 3.35, 0.88], [1.93, 3.63, 3.09], [3.17, 3.59, 5.21], [1.78, 6.17, 9.44], [5.21, 6.75, 2.04], [5.95, 2.84, 5.3], [4.16, 2.49, 7.08], [1.02, 4.87, 7.11], [8.63, 1.57, 1.19], [4.51, 0.37, 9.76], [3.38, 4.46, 1.22], [8.63, 1.02, 8.63], [9.29, 3.28, 2.72], [5.91, 8.63, 0.64], [9.1, 6.57, 4.15], [2.18, 1.17, 6.38], [1.49, 5.65, 4.8], [0.93, 7.86, 3.73], [1.07, 1.47, 2.43], [5.58, 4.73, 3.9], [0.6, 2.51, 7.98], [2.67, 1.49, 8.76], [3.41, 5.6, 3.29], [7.55, 7.89, 2.35], [2.39, 9.23, 8.44], [6.67, 6.7, 4.25], [6.18, 1.76, 7.88], [4.23, 6.09, 5.48], [9.79, 9.47, 2.0], [7.87, 5.48, 2.3], [3.27, 0.46, 2.99], [4.25, 2.86, 3.17], [4.28, 0.0, 7.3], [5.34, 1.0, 1.88], [7.43, 0.25, 2.57], [5.42, 9.09, 3.48], [8.28, 9.02, 7.26], [0.33, 8.96, 9.32], [2.23, 9.87, 0.82], [3.22, 7.99, 2.6], [7.99, 4.4, 4.61], [7.13, 7.34, 8.84], [5.84, 4.54, 1.47], [9.8, 0.7, 6.4], [8.17, 9.34, 0.17], [3.06, 2.03, 1.09], [0.89, 0.16, 4.43], [3.46, 4.89, 7.4], [2.41, 3.83, 9.11], [6.48, 9.7, 8.49], [8.1, 6.46, 6.35], [3.48, 7.42, 7.63], [9.03, 3.17, 9.61], [9.63, 5.05, 0.77], [1.13, 5.72, 2.37], [4.56, 3.05, 9.37], [6.81, 2.78, 2.79], [3.5, 8.03, 0.15], [6.68, 2.5, 0.06], [9.21, 5.81, 8.46], [7.35, 4.98, 9.71]], "Zr": [[8.36, 9.11, 4.65], [3.06, 8.7, 5.18], [8.26, 3.51, 7.13], [5.84, 7.84, 6.49], [0.52, 7.73, 6.67], [0.45, 2.88, 5.16], [4.81, 5.94, 9.4]]}}, "density": {"method": "The volume that VASP's r²SCAN gave after the learned potential's quench.", "known_error": "Against 31 measured amorphous metals it was 3% high on average, and its root-mean-square error in a change was 9%.", "g_per_cm3": 8.04}}